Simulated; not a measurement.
{"formula": "YRuCu", "space_group": "Imma", "property": "orbital make-up of the electronic states", "method": {"name": "r²SCAN, with Löwdin's projections of the states", "program": "our DFT code", "known_error": "In our tests on 61 crystals, our DFT code and VASP agreed within 0.05 eV on a centre and 1 point on a share nine times in ten, but another choice of orbitals often changes a share by 10 to 60% of itself, and typically moves a centre by 0.1 eV, or by 0.3 for an early metal's d and 0.7 for a metal's p."}, "notes": ["Our DFT code projects the states on free atoms' orbitals, made orthogonal by Löwdin's method, and our own script averages over energy, so counts and shares are approximate.", "A shell's centre is the mean energy of the middle 80% of its filled states, over all its element's atoms, and its marks are the means around their 10% and 90% points. Its count includes its share of the bonds, so a formally empty shell has one too.", "Energies are from the Fermi level, and states are counted down to −12 eV, or −17 for Y 4d. A shell may have gaps between its marks, so its centre is a mean and needn't be a level. Weight in a distant band can pull a mark far out, and the centre too.", "Densities of states are of both spins, and are converged to about 5%, except beside narrow peaks and in dips. Those at the Fermi level are averaged over about 0.1 eV, so beside a steep edge they take in its tail.", "The rest of the states lies in shells that aren't named, such as most elements' outer s, or in no orbital, as between the atoms. Most metals' empty p shells aren't projected on, so their neighbours' counts and shares take in part of that weight.", "The d shell of Y is wide enough to take in part of the neighbours' states, so its weight in the filled states and at the Fermi level can be too high."], "values": {"filled_shells": {"Y 4d": {"electrons_per_atom": 2.2, "centre_eV": -2.5, "lower_mark_eV": -4.7, "upper_mark_eV": -0.5}, "Ru 4d": {"electrons_per_atom": 7.4, "centre_eV": -2.44, "lower_mark_eV": -4.4, "upper_mark_eV": -0.9}, "Cu 3d": {"electrons_per_atom": 9.7, "centre_eV": -3.31, "lower_mark_eV": -4.2, "upper_mark_eV": -2.0}}, "states_at_the_fermi_level_per_eV_per_atom": 0.56, "mean_states_per_eV_per_atom_in_ranges_from_the_fermi_level": {"−1.5 to 0 eV": 0.78, "−0.3 to 0 eV": 0.53, "0 to 0.3 eV": 0.65, "0 to 1.5 eV": 0.76}, "shares_at_the_fermi_level_percent": {"Ru 4d": 45, "Y 4d": 28, "Cu 3d": 7, "the rest": 20}, "states_at_the_fermi_level_per_eV_per_atom_of_its_element": {"Y 4d": 0.47, "Ru 4d": 0.77, "Cu 3d": 0.12}}, "structure": {"cell": {"a": 5.087, "b": 5.147, "c": 7.78}, "sites": [["Y", "4e", 0, 0.25, 0.6275], ["Ru", "4a", 0, 0, 0], ["Cu", "4c", 0.25, 0.25, 0.25]], "relaxed_in": "r²SCAN", "starting_structure": "a calculated one from the Alexandria database"}, "ground_state": {"method": "r²SCAN", "program": "our DFT code", "energy_above_hull_meV_per_atom": 0, "magnetic_order": "none"}, "notes_on_the_results": {"notes": ["Within 1.5 eV of the Fermi level the density of states, per eV and atom and averaged over about 0.1 eV, is highest (1.84) at the lower end of that range. Within 1.5 eV of the Fermi level it is lowest (0.47) at −0.30 eV."]}, "run_times": {"this_property": ["Our DFT code, r²SCAN single point with density of states (6 atoms, 9×9×9 k-mesh, 17×17×17 k-mesh for the density of states): 22 s on 16 vCPUs (AMD EPYC)."]}}